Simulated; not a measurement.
{"formula": "LaPdCu", "space_group": "P-6m2", "property": "plasma frequency and Fermi velocity", "method": {"name": "r²SCAN", "program": "The DFT code and BoltzTraP2 26.3.1", "known_error": "In our tests on 28 metals, its plasma frequencies missed the measured ones by 13% in the median and were mostly too high, most of all in the magnets Fe and FeSn, at 1.7 and 2.6 times the measured."}, "notes": ["BoltzTraP2 interpolated the bands from 1547 irreducible k-points. The sums over the Fermi surface are at 300 K, without spin–orbit coupling. The plasma frequency is Drude's, unscreened. All electrons are taken to have one mean free path λ, which isn't calculated. Correlations that make electrons heavier are left out."], "caution": "The crystal's structure or ground state is in some doubt; see the notes after the results.", "values": {"plasma_frequency_eV": 4.06, "rms_fermi_velocity_1e5_m_per_s": 4.89, "resistivity_times_mean_free_path_1e-16_ohm_m2": 15.9, "lowest_plasma_frequency_eV": 3.43, "highest_plasma_frequency_eV": 4.34, "resistivity_times_mean_free_path_along_best_axis_1e-16_ohm_m2": 13.9, "resistivity_times_mean_free_path_along_worst_axis_1e-16_ohm_m2": 22.0}, "structure": {"cell": {"a": 4.389, "c": 3.887}, "sites": [["La", "1a", 0, 0, 0], ["Pd", "1d", "1/3", "2/3", 0.5], ["Cu", "1f", "2/3", "1/3", 0.5]], "relaxed_in": "r²SCAN", "starting_structure": "a calculated one from the Alexandria database"}, "ground_state": {"method": "r²SCAN", "program": "dft", "energy_above_hull_meV_per_atom": 23, "magnetic_order": "none"}, "notes_on_the_results": {"notes": ["The plasma frequency is 4.34 eV in the ab plane and 3.43 along c, with a root mean square of 4.06. On their own k-mesh, these sums have 0.57 states per eV and atom at the Fermi level.", "The resistivity times λ is 13.9 × 10⁻¹⁶ Ω m² in the ab plane and 22.0 along c, with a harmonic mean of 15.9.", "The remaining notes are on the crystal's structure and ground state.", "Learned potentials relaxed some other structures of this formula and put them higher, and DFT didn't calculate them, so one may still be lower."]}, "run_times": {"this_property": ["r²SCAN single point with band energies, 6 runs (3 atoms, 810 k-points): from 11 s (bands at 112 k-points) to 19 s (bands at 624 k-points) on 4 vCPUs (AMD EPYC), summing to 84 s.", "r²SCAN single point with band energies (3 atoms, 810 k-points, bands at 1,547 k-points): 12 s on 16 vCPUs (AMD EPYC).", "BoltzTraP2, band interpolation and Boltzmann transport, 4 runs (3 atoms, 3 bands): from 7 s (112 irreducible k-points) to 30 s (1,547 irreducible k-points) on 4 vCPUs (AMD EPYC), summing to 54 s.", "Together these used 12 vCPU-minutes."]}}